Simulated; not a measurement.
{"formula": "Cs3CoO2", "space_group": "Pnma", "property": "relaxed structure and formation energy", "method": {"name": "r²SCAN+rVV10", "program": "dft"}, "notes": ["The hull is built from a list of measured and predicted phases of these elements, in the same method. Most of those were relaxed by a learned potential and then loosely by DFT, which in a few left the potential's cell as it was.", "In our tests the cohesive energies of 22 transition metals missed by 0.4 eV per atom on average, and a compound carries its elements' errors in proportion.", "A label such as Cs1 counts that element's sites, in the structure's order.", "Without a U, the gap in r²SCAN+rVV10 of a compound with moments on an open d shell can be several times too narrow.", "r²SCAN+rVV10 can choose the wrong magnetic order, or give one to a crystal that really has none."], "structure": {"cell": {"a": 12.745, "b": 8.031, "c": 6.391}, "sites": [["Cs", "4c", 0.1085, 0.25, 0.2228], ["Cs", "8d", 0.1354, 0.4983, 0.7025], ["Co", "4c", 0.3805, 0.25, 0.7124], ["O", "4c", 0.2878, 0.25, 0.5108], ["O", "4c", 0.4676, 0.25, 0.9233]], "relaxed_in": "r²SCAN+rVV10", "before_relaxation": {"source": "a guess, made by putting other elements into another crystal's structure, and relaxing or resizing it with learned potentials", "space_group": "Pnma", "cell": {"a": 13.027, "b": 8.147, "c": 6.533}, "sites": [["Cs", "4c", 0.1131, 0.25, 0.2343], ["Cs", "8d", 0.1328, 0.5002, 0.7061], ["Co", "4c", 0.3791, 0.25, 0.7219], ["O", "4c", 0.2868, 0.25, 0.5298], ["O", "4c", 0.469, 0.25, 0.9187]]}}, "values": {"formation_energy_eV_per_atom": -1.226, "energy_above_hull_meV_per_atom": 0, "cohesive_energy_eV_per_atom": 3.4, "band_gap_eV": 1.35, "gap_is_direct": true, "least_direct_gap_eV": 1.35, "density_g_per_cm3": 4.97, "volume_Å3_per_atom": 27.26, "magnetic_order": "antiferromagnetic", "kind_of_order_is_decided_in_this_method": true, "net_moment_μB_per_formula_unit": 0.0, "dimensions_of_bonding": 3, "is_polar": false, "nearest_neighbours_Å": {"Co–O": 1.75, "Cs–O": 2.89}, "neighbours": {"Cs1": "2 O at 2.89 and 2.93 Å (90° apart) [5 more O at 4.33 to 4.44 Å]", "Cs2": "4 O at 2.99 to 3.04 Å [CsO₄, with angles of 85 to 148°]", "Co": "2 O at 1.75 Å (177° apart)", "O1": "1 Co at 1.75 Å and 5 Cs (1 at 2.93, 2 at 2.99 and 2 at 3.04 Å) [OCoCs₅ octahedron, angles 76 to 105°]", "O2": "1 Co at 1.75 Å and 5 Cs (1 at 2.89, 2 at 3.00 and 2 at 3.03 Å) [OCoCs₅ octahedron, angles 77 to 104°]"}, "shortest_distances_of_other_pairs_Å": {"Cs–Cs": 3.67, "Cs–Co": 3.71}, "lowest_mixture_of_other_formulas": [{"formula": "Cs5Co2O4", "space_group": "P-1", "share_of_atoms": 0.822, "formation_energy_eV_per_atom": -1.296, "structure_is_by_analogy": true}, {"formula": "Cs11O3", "space_group": "P2_1/c", "share_of_atoms": 0.161, "formation_energy_eV_per_atom": -0.8, "structure_is_from": "the Materials Project"}, {"formula": "Co", "share_of_atoms": 0.017}], "energy_above_that_mixture_meV_per_atom": -32}, "notes_on_the_results": {"notes": ["DFT reaches this structure both by itself and after a learned potential has taken the relaxation's first steps. No distortion of lower symmetry was looked for, except any that an order of spins or orbitals brings, so the crystal may be unstable against one.", "The formation energy is relative to bcc Cs, ferromagnetic fcc Co (lower in r²SCAN+rVV10 than its usual form) and O₂ molecules.", "An estimate puts this formula's other structure higher. It rests on a stored DFT result in the DFT code's r²SCAN, shifted by a fit to the scale of the DFT code's r²SCAN+rVV10. Only the shift depends on a structure that a learned potential relaxed.", "The band gap is direct, at the zone-boundary point k = (0, 0.5, 0). The valence bands are as high at Γ, to within 0.01 eV. Here k is in the reciprocal axes of the conventional cell."], "on_the_method": {"known_error": "On compounds with a large volume per atom in our tests, it missed measured formation enthalpies by 0.06 eV per atom and volumes by 1.7% on average. Its competing phases and elements may have used any of our builds. Put on one zero, their energies agreed within 0.13 meV per atom in nine of ten, but about one magnetic run in fifty ended in another state."}}, "run_times": {"relaxation_and_ground_state": ["The learned potential PET-OMat, first guess at the structure, which DFT may not use (24 atoms): 12 s on 4 vCPUs (AMD EPYC).", "r²SCAN+rVV10 single point, 20 runs (spin-polarised): from 14 s (24 atoms, 18 k-points) to 91 s (48 atoms, 32 k-points) on 16 vCPUs, summing to 12 min.", "r²SCAN+rVV10 single point, 4 runs (24 atoms, 12 k-points, light settings): from 19 s to 71 s (spin-polarised) on 4 vCPUs (Intel Xeon), summing to 3.6 min.", "r²SCAN+rVV10 relaxation, 3 runs (24 atoms, spin-polarised): from 27 s (12 k-points, 4 steps) to 57 s (18 k-points, 5 steps) on 16 vCPUs (Intel Xeon), summing to 2.0 min.", "r²SCAN+rVV10 single point with band energies, 2 runs (24 atoms, 64 k-points, spin-polarised): 78 s (bands at 12 k-points) and 2.3 min (bands at 36 k-points) on 16 vCPUs (Intel Xeon).", "Together these used 5.1 vCPU-hours."]}}